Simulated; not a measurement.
{"formula": "K3LiNp2Te6", "space_group": "C2/m", "property": "band gap", "method": {"name": "HSE06, without phonons or spin–orbit coupling", "program": "dft", "known_error": "We have no test on such magnets, and in our tests on four magnetic dioxides of actinides HSE06 missed the measured gap by 0.3 eV on average."}, "notes": ["Whether the gap is direct is judged in the zone of the magnetic cell, which is twice as large as the crystal's primitive cell and folds its bands.", "Spin–orbit coupling, which is left out, splits a partly filled f shell, and may change this gap markedly.", "The remaining notes are on the crystal's structure and ground state.", "A partly filled 5f shell has several states in r²SCAN, and a calculation can end in one that is up to 0.1 eV per atom above the lowest, with another gap and another ranking of the magnetic orders.", "The ground state's moments on neptunium are the spins alone, without the orbital moments that spin–orbit coupling brings. The real moments on neptunium, and their order, may be quite different, or they may vanish.", "r²SCAN+rVV10 can choose the wrong magnetic order, or give one to a crystal that really has none."], "structure": {"cell": {"a": 7.777, "b": 13.465, "c": 8.438, "beta": 107.8}, "sites": [["K", "2a", 0, 0, 0], ["K", "4g", 0, 0.338, 0], ["Li", "2d", 0, 0.5, 0.5], ["Np", "4h", 0, 0.1673, 0.5], ["Te", "4i", 0.2282, 0, 0.7068], ["Te", "8j", 0.2408, 0.3292, 0.7096]], "relaxed_in": "r²SCAN+rVV10", "starting_structure": "a calculated one from the Alexandria database"}, "values": {"band_gap_eV": 1.65, "gap_type": "indirect, but nearly direct", "least_direct_gap_eV": 1.67, "band_gap_with_spin_orbit_eV": null}, "ground_state": {"method": "r²SCAN+rVV10", "program": "dft", "energy_above_hull_meV_per_atom": 18, "band_gap_eV": 0.91, "band_gap_with_spin_orbit_eV": 0.82, "magnetic_order": "antiferromagnetic"}, "notes_on_the_results": {"notes": ["HSE06 with spin–orbit coupling isn't set up here for magnets. The change that the coupling makes in r²SCAN+rVV10 would leave a gap of 1.56 eV, but what it does to this partly filled shell there needn't hold in HSE06."]}, "run_times": {"this_property": ["HSE06 single point with band energies, 2 runs (24 atoms, 12 k-points, bands at 8 k-points, spin-polarised): 38 to 46 min each on 32 vCPUs.", "PBEsol+U single point, 2 runs (24 atoms, 4 k-points, spin-polarised): 19 s to 11 min each on 4 vCPUs (Intel Xeon).", "PBEsol+U search for the lowest filling of the orbitals (24 atoms, 4 k-points, spin-polarised, light settings): 9.2 min on 4 vCPUs (Intel Xeon).", "Together these used 46 vCPU-hours."]}}